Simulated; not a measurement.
{"material": "amorphous Hf₂Lu₂O₇ on GaN", "family": "amorphous insulators on GaN and silicon carbide", "design": {"channel": "GaN", "host": "Hf", "guest": "Lu", "share": 0.5, "nitrogen": 0}, "what": "one cell of amorphous Hf₂Lu₂O₇", "formula": "Hf18Lu18O63", "method": "Quenched from the melt with the learned potential PET-MAD, which also gave the vibrations, and relaxed with its cell in r²SCAN (our DFT code). The gap with vibrations is from one snapshot, so its difference from the gap at rest is noisy. A gap is at Γ. It passes over one filled level for every 20 anions, and up to as many empty ones that are spread over fewer than ten atoms. The optical permittivity is from r²SCAN in VASP.", "check_against_measurements": {"summary": "Barriers for holes were compared with 18 photoemission values from three groups, mostly of simple oxides on GaN. A change of insulator within one group's values was 0.63 eV off, against 1.03 eV for predicting no change, but among the metal oxides alone it was hardly better than predicting no change. Barriers for electrons failed the same check (1.6 eV off, no better than no change), and oxynitrides, the interface's own dipole and the other properties are unchecked.", "properties": {"barrier for holes": {"bar": "missed, with an error in a change of 0.63 eV, where 0.5 was allowed and predicting no change gives 1.03", "least_change_taken_as_resolved": "0.65 eV"}}, "failed": {"barrier for electrons": "an error in a change of 1.63 eV, against a bar of 0.50 and 1.60 for predicting no change"}}, "known_limit": "Against 12 measured cases on GaN and SiC, ten of this method's conduction edges were within about 0.8 eV, as often high as low. MgO's was about 3 eV too low, and that of an oxide of Al and Ti 1.5 eV too high. So a change in the barrier for electrons between insulators was no better than predicting none.", "caveats": ["By our own rule, a cell is partly crystallised if its cations' strongest Bragg peak is over half a perfect crystal's. Glassy ones have 0.15 to 0.4 of it, and some lie between.", "The hybrid's gaps of these glasses can miss those of real films by about 2 eV either way. Silica's is 9.9 eV against a measured 8.9 (Afanas'ev and Stesmans, 2000), and MgO's barriers on GaN are 2.3 eV for holes and 0.1 for electrons, against a measured 1.2 and 2.8 (Supardan and colleagues, 2019)."], "quench_ps": 14.4, "partly_crystallised": false, "density_g_cm3": 9.031, "optical_permittivity_zz": 3.829, "gap_ev": {"r2scan": 4.358, "hse06": 5.502, "dielectric_dependent_pbe0": 6.347, "dielectric_dependent_pbe0_with_vibrations": 6.032}, "cations": {"Hf": {"anions_around": 6.111, "median_bond_angstrom": 2.092}, "Lu": {"anions_around": 6.333, "median_bond_angstrom": 2.241}}, "largest_force_left_ev_angstrom": 0.036, "structure_from_learned_potential": {"lattice_angstrom": [[11.058, 0.0, 0.0], [0.0, 11.058, 0.0], [0.0, 0.0, 11.058]], "sites_fractional": [["O", 0.5105, 0.3956, 0.1709], ["Hf", 0.1698, 0.0912, 0.4219], ["Hf", 0.5374, 0.119, 0.8874], ["O", 0.4968, 0.3138, 0.9295], ["O", 0.6296, 0.9226, 0.4344], ["O", 0.9525, 0.7188, 0.2159], ["O", 0.6108, 0.1559, 0.0689], ["Hf", 0.6446, 0.3359, 0.545], ["O", 0.2435, 0.1668, 0.2693], ["O", 0.5633, 0.6659, 0.1413], ["Lu", 0.5952, 0.5589, 0.769], ["O", 0.5013, 0.4172, 0.6443], ["O", 0.8128, 0.2711, 0.003], ["O", 0.2623, 0.533, 0.6191], ["O", 0.6499, 0.9006, 0.6757], ["Hf", 0.6412, 0.3387, 0.0491], ["O", 0.4119, 0.9361, 0.301], ["O", 0.6921, 0.4583, 0.9139], ["Lu", 0.7806, 0.8626, 0.2837], ["O", 0.4531, 0.6314, 0.3735], ["O", 0.4031, 0.5203, 0.8362], ["Hf", 0.8071, 0.316, 0.7976], ["O", 0.9985, 0.4494, 0.5794], ["O", 0.6883, 0.1843, 0.809], ["Lu", 0.7867, 0.8675, 0.8216], ["O", 0.9033, 0.6807, 0.5146], ["O", 0.9819, 0.2595, 0.8029], ["O", 0.4223, 0.8658, 0.0674], ["Lu", 0.8296, 0.5663, 0.0034], ["Lu", 0.0162, 0.0698, 0.78], ["Hf", 0.0687, 0.3814, 0.9245], ["Lu", 0.9201, 0.3281, 0.169], ["O", 0.1881, 0.7551, 0.2538], ["O", 0.6511, 0.966, 0.9301], ["O", 0.4065, 0.9284, 0.584], ["O", 0.7665, 0.6826, 0.7172], ["O", 0.4311, 0.9769, 0.8286], ["Hf", 0.4782, 0.833, 0.7233], ["O", 0.7211, 0.6836, 0.3504], ["O", 0.8477, 0.9068, 0.4582], ["O", 0.0829, 0.9436, 0.3658], ["Lu", 0.2195, 0.6361, 0.7811], ["Hf", 0.4813, 0.0287, 0.4456], ["O", 0.5953, 0.159, 0.5188], ["Lu", 0.9024, 0.3029, 0.4402], ["Lu", 0.7475, 0.0388, 0.5663], ["Hf", 0.4898, 0.0274, 0.1618], ["O", 0.2315, 0.2856, 0.6776], ["Lu", 0.8937, 0.5889, 0.3473], ["Lu", 0.1314, 0.6256, 0.1128], ["O", 0.1751, 0.004, 0.1002], ["Hf", 0.4156, 0.5307, 0.513], ["O", 0.1435, 0.7918, 0.0133], ["O", 0.7363, 0.4399, 0.6786], ["Lu", 0.368, 0.4602, 0.0244], ["Lu", 0.3792, 0.7451, 0.2355], ["O", 0.2875, 0.4138, 0.4178], ["O", 0.3165, 0.6014, 0.1279], ["O", 0.3074, 0.7964, 0.804], ["O", 0.6458, 0.9296, 0.1606], ["Lu", 0.794, 0.0631, 0.0513], ["Hf", 0.2724, 0.9134, 0.9551], ["O", 0.8526, 0.2025, 0.2901], ["Lu", 0.6091, 0.5339, 0.2829], ["O", 0.4461, 0.1861, 0.7405], ["Hf", 0.3857, 0.3064, 0.298], ["O", 0.2489, 0.3088, 0.9202], ["Lu", 0.0098, 0.86, 0.5465], ["Hf", 0.1623, 0.3836, 0.547], ["O", 0.9038, 0.9589, 0.172], ["Hf", 0.5995, 0.7942, 0.0253], ["Hf", 0.0693, 0.8813, 0.1901], ["Hf", 0.2235, 0.1838, 0.0821], ["O", 0.3298, 0.1325, 0.493], ["O", 0.0494, 0.701, 0.707], ["O", 0.8979, 0.9527, 0.6779], ["O", 0.7489, 0.433, 0.4275], ["Hf", 0.3746, 0.345, 0.7769], ["O", 0.9942, 0.4844, 0.0643], ["O", 0.99, 0.4296, 0.3184], ["Lu", 0.3023, 0.0667, 0.6851], ["O", 0.3832, 0.098, 0.0258], ["O", 0.7539, 0.4621, 0.1553], ["O", 0.1914, 0.038, 0.8499], ["O", 0.9264, 0.4859, 0.8384], ["Hf", 0.917, 0.5852, 0.6746], ["O", 0.0575, 0.2481, 0.0529], ["O", 0.5159, 0.4001, 0.4148], ["O", 0.1285, 0.0158, 0.5983], ["O", 0.557, 0.7324, 0.8595], ["O", 0.9015, 0.9997, 0.9112], ["O", 0.2846, 0.3447, 0.1527], ["O", 0.0814, 0.236, 0.4724], ["Lu", 0.7047, 0.7575, 0.5339], ["O", 0.8057, 0.2323, 0.599], ["O", 0.491, 0.156, 0.293], ["O", 0.7738, 0.7476, 0.9859], ["O", 0.1764, 0.5306, 0.9316], ["O", 0.5185, 0.6699, 0.6146]]}, "structure_after_r2scan": {"lattice_angstrom": [[11.227, -0.208, 0.376], [-0.208, 10.853, 0.165], [0.376, 0.165, 11.141]], "sites_fractional": [["O", 0.5322, 0.3812, 0.1804], ["Hf", 0.1741, 0.0916, 0.4294], ["Hf", 0.5326, 0.1205, 0.8888], ["O", 0.4878, 0.3086, 0.9428], ["O", 0.6415, 0.9341, 0.4063], ["O", 0.9363, 0.7208, 0.1915], ["O", 0.6003, 0.1402, 0.0663], ["Hf", 0.6385, 0.3357, 0.5499], ["O", 0.2477, 0.1657, 0.2717], ["O", 0.5412, 0.6418, 0.1249], ["Lu", 0.6004, 0.5612, 0.7737], ["O", 0.5053, 0.4267, 0.652], ["O", 0.811, 0.2546, 0.0552], ["O", 0.2641, 0.5406, 0.626], ["O", 0.6494, 0.9056, 0.6535], ["Hf", 0.6471, 0.3245, 0.0449], ["O", 0.4091, 0.9222, 0.308], ["O", 0.6712, 0.484, 0.9435], ["Lu", 0.772, 0.8582, 0.265], ["O", 0.4417, 0.6292, 0.3693], ["O", 0.4158, 0.5205, 0.8545], ["Hf", 0.8261, 0.3164, 0.774], ["O", 0.006, 0.4394, 0.6102], ["O", 0.6949, 0.2257, 0.8617], ["Lu", 0.7748, 0.8747, 0.7957], ["O", 0.9021, 0.6606, 0.5038], ["O", 0.9892, 0.2521, 0.8119], ["O", 0.4148, 0.8572, 0.0676], ["Lu", 0.8286, 0.5732, 0.0133], ["Lu", 0.0256, 0.0641, 0.7598], ["Hf", 0.061, 0.3745, 0.9353], ["Lu", 0.9146, 0.3105, 0.1979], ["O", 0.1658, 0.7526, 0.2494], ["O", 0.6444, 0.9691, 0.9123], ["O", 0.4104, 0.9326, 0.5817], ["O", 0.7652, 0.6909, 0.7095], ["O", 0.43, 0.9804, 0.8206], ["Hf", 0.4798, 0.8351, 0.7164], ["O", 0.7102, 0.6808, 0.3482], ["O", 0.8495, 0.8834, 0.4355], ["O", 0.0815, 0.9536, 0.3578], ["Lu", 0.1956, 0.6534, 0.7685], ["Hf", 0.4913, 0.0259, 0.4371], ["O", 0.6046, 0.1596, 0.5074], ["Lu", 0.919, 0.3227, 0.4718], ["Lu", 0.7732, 0.0543, 0.5059], ["Hf", 0.4804, 0.016, 0.1579], ["O", 0.2491, 0.2792, 0.6894], ["Lu", 0.8791, 0.5824, 0.329], ["Lu", 0.1198, 0.6243, 0.1007], ["O", 0.1758, 0.0101, 0.096], ["Hf", 0.4203, 0.5329, 0.5203], ["O", 0.1348, 0.7997, 0.0095], ["O", 0.7416, 0.4483, 0.6803], ["Lu", 0.4222, 0.4889, 0.0479], ["Lu", 0.3546, 0.7374, 0.2373], ["O", 0.2947, 0.4059, 0.4337], ["O", 0.2965, 0.5984, 0.1216], ["O", 0.3122, 0.7904, 0.8085], ["O", 0.6359, 0.9167, 0.1473], ["Lu", 0.7859, 0.0542, 0.0304], ["Hf", 0.2733, 0.9205, 0.9497], ["O", 0.8629, 0.1824, 0.3619], ["Lu", 0.6041, 0.5331, 0.2807], ["O", 0.4633, 0.1985, 0.7415], ["Hf", 0.3896, 0.2946, 0.3087], ["O", 0.2365, 0.3069, 0.9277], ["Lu", 0.0057, 0.8539, 0.5289], ["Hf", 0.1742, 0.3785, 0.571], ["O", 0.9001, 0.9719, 0.1593], ["Hf", 0.5918, 0.7883, 0.0166], ["Hf", 0.0606, 0.8869, 0.1836], ["Hf", 0.2301, 0.1969, 0.088], ["O", 0.3405, 0.1424, 0.4798], ["O", 0.0367, 0.7154, 0.6921], ["O", 0.8994, 0.9666, 0.6454], ["O", 0.7553, 0.4276, 0.4369], ["Hf", 0.3791, 0.3488, 0.8031], ["O", 0.9847, 0.4738, 0.0713], ["O", 0.9917, 0.4329, 0.3241], ["Lu", 0.3169, 0.0777, 0.6796], ["O", 0.3803, 0.0899, 0.0202], ["O", 0.7674, 0.476, 0.1793], ["O", 0.1924, 0.0311, 0.8358], ["O", 0.91, 0.48, 0.8437], ["Hf", 0.9088, 0.5872, 0.671], ["O", 0.0619, 0.2504, 0.0829], ["O", 0.5203, 0.4007, 0.4236], ["O", 0.1445, 0.999, 0.5931], ["O", 0.5607, 0.7403, 0.8498], ["O", 0.8946, 0.9969, 0.8853], ["O", 0.3163, 0.3464, 0.1551], ["O", 0.0881, 0.2335, 0.4963], ["Lu", 0.7057, 0.7587, 0.527], ["O", 0.8006, 0.2303, 0.6174], ["O", 0.4937, 0.1476, 0.2858], ["O", 0.7644, 0.7537, 0.9779], ["O", 0.1503, 0.5364, 0.9109], ["O", 0.5216, 0.6744, 0.6099]]}, "run_times": ["r²SCAN and HSE06 on the channel's crystal in our DFT code (4 atoms): 11 s on 16 vCPUs (Intel Xeon).", "melt, quench and vibrations of the glass with PET-MAD, 6 runs (99 atoms): 1,200 to 2,535 s each on 4 vCPUs (AMD EPYC, Intel Xeon).", "r²SCAN relaxation of the glass in our DFT code, 6 runs (99 atoms): 207 to 644 s each on 16 vCPUs (AMD EPYC, Intel Xeon).", "levels of the glass in our DFT code, once with HSE06 and twice with dielectric-dependent PBE0, 6 runs (99 atoms): 538 to 1,775 s each on 16 vCPUs (AMD EPYC, Intel Xeon).", "melt and quench of the insulator on the channel with PET-MAD, 10 runs (287 atoms): 1,375 to 1,988 s each on 16 vCPUs (AMD EPYC).", "r²SCAN relaxation of the stack in our DFT code, 10 runs (377 atoms): 572 to 1,233 s each on 16 vCPUs (AMD EPYC, Intel Xeon)."]}